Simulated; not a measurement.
{"formula": "C4H10ClN", "space_group": "Pnma", "property": "orbital make-up of the electronic states", "method": {"name": "r²SCAN+rVV10, with Löwdin's projections of the states", "program": "our DFT code", "known_error": "In our tests on 61 crystals, our DFT code and VASP agreed within 0.05 eV on a centre and 1 point on a share nine times in ten, but another choice of orbitals often changes a share by 10 to 60% of itself, and typically moves a centre by 0.1 eV, or by 0.3 for an early metal's d and 0.7 for a metal's p."}, "notes": ["Our DFT code projects the states on free atoms' orbitals, made orthogonal by Löwdin's method, and our own script averages over energy, so counts and shares are approximate.", "A shell's centre is the mean energy of the middle 80% of its filled states, over all its element's atoms, and its marks are the means around their 10% and 90% points. Its count includes its share of the bonds, so a formally empty shell has one too.", "What a shell has below the lowest energy that is counted, as in the 2s bands of N, O and F, is left out, so its count can be short.", "Energies are from the valence-band top, and states are counted down to −12 eV. A shell may have gaps between its marks, so its centre is a mean and needn't be a level. Weight in a distant band can pull a mark far out, and the centre too.", "The shares of the highest filled and the lowest empty state are means over any states that are degenerate with them. Those within 0.3 eV can differ, since a flatter band nearby can outweigh that state.", "The rest of the states lies in shells that aren't named, such as most elements' outer s, or in no orbital, as between the atoms.", "The remaining notes are on the crystal's structure and ground state.", "In a crystal of molecules, the gap in r²SCAN+rVV10 was typically 35 to 45% narrower than by G₀W₀ in our tests."], "caution": "The crystal's structure or ground state is in some doubt; see the notes after the results.", "values": {"filled_shells": {"C 2p": {"electrons_per_atom": 3.0, "centre_eV": -4.06, "lower_mark_eV": -8.1, "upper_mark_eV": -2.1}, "H 1s": {"electrons_per_atom": 0.7, "centre_eV": -4.78, "lower_mark_eV": -9.2, "upper_mark_eV": -1.8}, "N 2p": {"electrons_per_atom": 3.6, "centre_eV": -6.45, "lower_mark_eV": -9.3, "upper_mark_eV": -2.7}, "Cl 3p": {"electrons_per_atom": 5.7, "centre_eV": -0.25, "lower_mark_eV": -0.8, "upper_mark_eV": -0.1}}, "shares_within_0.3_eV_of_the_valence_band_top_percent": {"Cl 3p": 91, "N 2p": 4, "C 2p": 2, "H 1s": 1, "the rest": 1}, "shares_within_0.3_eV_of_the_conduction_band_bottom_percent": {"H 1s": 48, "C 2p": 15, "Cl 3p": 1, "the rest": 35}, "shares_of_the_highest_filled_state_percent": {"Cl 3p": 85, "N 2p": 8, "C 2p": 4, "H 1s": 2, "the rest": 1}, "shares_of_the_lowest_empty_state_percent": {"H 1s": 49, "C 2p": 14, "Cl 3p": 1, "the rest": 36}}, "structure": {"cell": {"a": 7.085, "b": 9.151, "c": 8.716}, "sites": [["C", "8d", 0.2357, 0.1654, 0.1087], ["C", "8d", 0.2617, 0.1205, 0.9412], ["H", "4c", 0.3378, 0.25, 0.7501], ["H", "4c", 0.4974, 0.25, 0.8979], ["H", "8d", 0.1041, 0.1211, 0.1533], ["H", "8d", 0.1259, 0.105, 0.8843], ["H", "8d", 0.1521, 0.5236, 0.424], ["H", "8d", 0.1493, 0.624, 0.6795], ["N", "4c", 0.3538, 0.25, 0.8695], ["Cl", "4c", 0.268, 0.25, 0.524]], "relaxed_in": "r²SCAN+rVV10", "starting_structure": "a measured one from the Crystallography Open Database"}, "ground_state": {"method": "r²SCAN+rVV10", "program": "our DFT code", "energy_above_hull_meV_per_atom": 99, "magnetic_order": "none"}, "notes_on_the_results": {"notes": ["The remaining notes are on the crystal's structure and ground state.", "The crystal's relaxation moved far from the starting structure.", "Its volume ends 9% smaller than in the measured structure from which it began. The calculation leaves out thermal and zero-point expansion."]}, "run_times": {"this_property": ["Our DFT code, r²SCAN+rVV10 single point with density of states (64 atoms, 36 k-points, 336-point k-mesh for the density of states): 56 s on 16 vCPUs (AMD EPYC)."]}}